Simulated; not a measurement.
{"fragment": "Al(CH3)3", "formula": "AlC3H9", "covered_by": "(Cp)*, 6 in the cell, or 3.0 a nm²", "abbreviations": {"Cp": "cyclopentadienyl, C5H5"}, "face": "Al₃Sc(111)", "about": "Part of a network of reactions for the thermal atomic layer deposition of Al3Sc on itself. The slab was cut from the crystal at rev-vdW-DF2's lattice (a = 4.094 Å), and is 7.3 Å thick, with its lowest 50% of atoms held and Al and Sc outermost. In rev-vdW-DF2 it had the lowest surface energy of 9 endings of 5 low-index faces that aren't polar, each in its smallest cell, at chemical potentials midway between those of the film's equilibria with its two neighbouring solids. In rev-vdW-DF2's tests of this slab with Cl, CO and an adatom, a finer k-mesh than the energies' moved an energy of adsorption by up to 0.03 eV (2.3%), a wider cell (where the site was the same) by 0.04 eV (2.8%), and more held layers by 0.11 eV (7.6%), where the percentages are of those energies' mean size.", "method": "Plane-wave PAW DFT in our DFT code. rev-vdW-DF2 made the structures and vibrations, from starts that learned potentials proposed, and r²SCAN+rVV10, optB88-vdW and RPBE are single points on those structures. optB88-vdW is close kin to rev-vdW-DF2, so their agreement shows little. RPBE has no dispersion, so it binds large fragments too weakly, to the slab and to each other. A star marks what is adsorbed. Energies are electronic, with no zero-point energy unless they say so. PET-MAD ran with D3 dispersion. The slab is Al84Sc28, with its lowest 56 atoms held, in a cell of 2.03 nm² by 27.5 Å, with a dipole correction. Its k-mesh is 2×2 shifted for structures and 2×2 shifted for energies, which are extrapolated from a Gaussian smearing of 0.2 eV. Each energy had a search for lower electronic states. rev-vdW-DF2's also tested for a magnet, and the other methods have spin only where it found one. In a bond or a structure the slab's atoms are marked (s) and the layer's (l), and z is from the slab's highest atom under the layer alone. Atoms count as bonded within 1.22 times the sum of their covalent radii plus 0.1 Å, and hollows of different stacking aren't told apart. Wavenumbers are with the slab held still, so by the reduced mass the stretch of a bond to one of its atoms is too low, by up to about half where that atom is much the lighter. The layer is held still too, so the stretch of a heavy atom's bond to one of its light atoms can be several times too low. The layer's copies are spectators, and whatever the equation names is added to them. Every structure has that same count, which stay whole on the slab but are arranged anew, and its energy is taken against the layer alone, as its own search arranged it, which needn't be the lowest way. What is added can squeeze the spectators into the rest of a small cell, which can cost more than on a wide face at this coverage. Only a metal atom that is added, bare or in a complex, may bond to spectators, and not if one of its ligands is their like. Any other bond to one counts as another species, and so as another step. Whether such a layer would form, or last at a process's temperature, isn't tested here.", "the_layer_alone_in_rev-vdW-DF2": {"copies_by_their_bonds": {"C to 1 Sc (×5)": 6}, "it_rebuilds_the_face": "It moves atoms of the slab by up to about 1.3 Å."}, "known_errors": ["Against 9 binding energies of H, O and small molecules on Ru, Rh and Ir, derived from measurements, the mean absolute error was 0.33 eV (29% of the mean size) in rev-vdW-DF2, 0.49 (43%) in r²SCAN+rVV10, 0.33 (29%) in optB88-vdW and 0.29 (25%) in RPBE. In rev-vdW-DF2, all of them were too strong. RPBE's error is mostly that of NH₃ and two alkanes, which it binds too weakly or not at all. In rev-vdW-DF2, 7 differences between them of over 0.2 eV (0.61 on average) were 25% off, and 100% had the right sign. So rev-vdW-DF2 missed our pass mark (0.2 eV and 25%, with differences under 50% off and 85% right in sign). Trends between faces are barely tested. No measured case had a halogen, a precursor or a large ligand, or was on Mo or a compound.", "In all 26 whole reactions that were checked against tabulated enthalpies (of metal halides, carbonyls and RuO₄), all four methods put the way from the gaseous precursor to the film too far uphill, by a mean 1.6 to 1.9 eV a molecule (47% to 57% of the mean size). Their spread doesn't show this error, and how it's shared among the steps is unknown.", "That check is of clean faces. Among spectators only two values were checked, water's binding among O on Ru and CO's barrier to burning among O on Rh (with 0.44 of a layer, against the measured 0.5), and the mean absolute error was 0.18 eV (20% of the mean size) in rev-vdW-DF2, 0.33 (37%) in r²SCAN+rVV10, 0.18 (21%) in optB88-vdW and 0.27 (30%) in RPBE. These are too few for a pass.", "A lower arrangement may exist. A fragment that is no step's reactant has seldom had such a start.", "Of 161 random states and tops on covered faces, a search twice as long from another seed found one lower by over 0.1 eV for 29 (18%), by 1.12 eV at most, and only a higher one for 25. It found one for 1 of the 2 that had none.", "In 14 random cases with no spin in the narrower cells, VASP's r²SCAN+rVV10 gave the saddles' heights over their two ends within 0.008 eV of this program's on average (1.0% of their mean size), and 0.04 eV at worst."], "search": "The learned potential PET-MAD relaxed 112 starts, and then 96 changes to the lowest. The starts brought the free molecule down onto the layer or into a hole in it, or took its poses from the clean face, so a lower form may lie behind a barrier. Another learned potential relaxed the lowest again. DFT relaxed 5 of the proposed structures.", "reaction": "Al(CH3)3(g) → Al(CH3)3*", "its_energy_eV": {"covered": {"rev-vdW-DF2": -0.55, "r²SCAN+rVV10": -0.61, "optB88-vdW": -0.7, "RPBE": 0.19, "range": "0.89 eV, 174% of their mean size (0.15 eV without RPBE)", "signs": "differ, but only by RPBE's"}, "clean": {"rev-vdW-DF2": -1.07, "r²SCAN+rVV10": -1.15, "optB88-vdW": -1.11, "RPBE": -0.2}}, "rise_from_the_clean_face_eV": {"rev-vdW-DF2": 0.52, "r²SCAN+rVV10": 0.55, "optB88-vdW": 0.41, "RPBE": 0.39, "range": "0.16 eV, 34% of their mean size (0.14 eV without RPBE)", "signs": "agree"}, "entrance": "PET-MAD pressed the molecule through the layer onto the slab and lifted it off in several ways, and DFT relaxed only the highest point of the lowest one or two, with the height of its centre held and springs that keep its bonds from stretching far, which can raise it. A point whose layer then moved by over 0.8 Å is passed over, so the easiest way in may be lower. It lay 4.1 Å from the slab, and at -0.28 eV against the free molecule in rev-vdW-DF2. So no clear barrier over the gas was seen, but the potential may hide one further in. The layer moved by up to 0.3 Å in that relaxation, so a point further in may lie higher.", "in_rev-vdW-DF2": {"bonded": "it lies clear of the slab", "bonded_on_the_clean_face": "Al to 2 Al and 1 Sc; C to 1 Sc; H to 1 Sc", "bonds_to_the_slab_Å": "none, and the nearest contact is 5.07 Å", "own_bonds_Å": {"Al1–C2": 1.97, "Al1–C6": 1.98, "Al1–C10": 1.98}, "bader_charge_e": -0.01, "bader_charges_e": {"Al1": 2.25, "C2": -0.7, "C6": -0.7, "C10": -0.7}, "work_function_eV": {"the_layer_alone": 4.02, "with_it": 4.25}, "wavenumbers_cm-1": "32 36 46 76 110 115 124 142 147 166 168 181 504 554 556 559 624 631 683 721 725 1179 1180 1184 1397 1397 1399 1406 1409 1411 2913 2914 2920 2974 2976 2981 2994 2996 3002", "to_the_nearest_spectators_Å": ["H7–H(l) 2.43", "H12–H(l) 2.59", "Al1–C(l) 2.70"], "structure_Å": "Al1 0.00 0.00 4.25; C2 1.69 -0.91 4.70; H3 1.78 -0.98 5.79; H4 2.59 -0.38 4.34; H5 1.74 -1.94 4.31; C6 -0.11 1.97 4.39; H7 -0.89 2.42 3.75; H8 0.84 2.48 4.18; H9 -0.39 2.24 5.43; C10 -1.68 -1.03 4.40; H11 -1.96 -1.09 5.47; H12 -1.60 -2.06 4.04; H13 -2.54 -0.56 3.89; H(l) -2.25 2.04 1.77; H(l) -1.41 -3.89 2.22; C(l) -0.07 -0.15 1.56"}, "notes": ["Some of the clean face's values are from a cell of another width.", "Al(CH3)3* is bound differently on the clean face (Al to 2 Al and 1 Sc; C to 1 Sc; H to 1 Sc), so the two faces' values are of unlike states."], "notes_on_the_results": {"doubts": ["Al(CH3)3*, with the layer, moves an atom of the slab by about 1.32 Å, so it doesn't simply lie on the face as that was cut."]}, "run_times": ["a search for a fragment's layers with the learned potential PET-MAD (192 atoms): 4,096 s on 16 vCPUs (AMD EPYC).", "anneals by molecular dynamics, and relaxations with a learned potential, and not DFT (172 atoms): 144 s on one shared H100.", "relaxations with a learned potential, and not DFT, 2 runs (172 to 185 atoms): 3 to 4 s each on one shared H100.", "rev-vdW-DF2 relaxation of a slab in our DFT code, 9 runs (172 to 185 atoms): 231 to 972 s each on 16 vCPUs (AMD EPYC, Intel Xeon).", "rev-vdW-DF2 single point on a slab in our DFT code, with a search for lower electronic states, 8 runs (172 to 185 atoms): 71 to 665 s each on 16 vCPUs (AMD EPYC, Intel Xeon).", "a search for a fragment's poses with the learned potential PET-MAD (125 atoms): 1,780 s on 16 vCPUs (AMD EPYC).", "a search for a fragment's poses among spectators with the learned potential PET-MAD (185 atoms): 4,379 s on 16 vCPUs (Intel Xeon).", "r²SCAN+rVV10 single point on a slab in our DFT code, with a search for lower electronic states, 4 runs (172 to 185 atoms): 221 to 468 s each on 16 vCPUs (Intel Xeon).", "optB88-vdW single point on a slab in our DFT code, with a search for lower electronic states, 4 runs (172 to 185 atoms): 63 to 190 s each on 16 vCPUs (AMD EPYC, Intel Xeon).", "RPBE single point on a slab in our DFT code, with a search for lower electronic states, 4 runs (172 to 185 atoms): 30 to 62 s each on 16 vCPUs (AMD EPYC, Intel Xeon).", "rev-vdW-DF2 force constants of an adsorbate by finite differences in our DFT code, 3 runs (185 atoms): 757 to 2,440 s each on 16 vCPUs (AMD EPYC, Intel Xeon).", "rev-vdW-DF2 relaxation with a molecule's height held in our DFT code, with the learned potential PET-MAD choosing the steps, 2 runs (185 atoms): 295 to 348 s each on 16 vCPUs (AMD EPYC, Intel Xeon)."]}